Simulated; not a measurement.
{"formula": "Ag2W2O7", "space_group": "P-1", "property": "point defect", "of": {"defect": "N on O's site", "site": ["O", "2i", 0.1075, 0.1426, 1.0018]}, "method": {"name": "HSE06 supercell at one k-point, with the atoms held where r²SCAN left them after a search in PBEsol, and corrected for its size", "program": "VASP 6.6.1, with our DFT code for the band gap and the permittivities, and pydefect 0.10.1 for the correction"}, "notes": ["Only the nearest neighbours are listed, so longer bonds may be left out.", "In such a compound of W, HSE06's gap may be too wide as well as too narrow, and the levels' depths err with it.", "The remaining notes are on the crystal's structure and ground state.", "r²SCAN puts Cu's and Ag's filled d levels too high, so such a compound's gap is typically 0.8 to 1.5 eV too narrow, and can close."], "caution": "The crystal's structure or ground state is in some doubt; see the notes after the results.", "values": {"host_band_gap_eV": 2.86, "stable_charges": [0, -1], "transition_levels": [{"charges": "0/-1", "above_valence_band_eV": 0.74, "below_conduction_band_eV": 2.12}]}, "structure": {"cell": {"a": 6.014, "b": 7.084, "c": 7.605, "alpha": 72.55, "beta": 85.53, "gamma": 76.52}, "sites": [["Ag", "2i", 0.2212, 0.2132, 0.2452], ["Ag", "2i", 0.2237, 0.835, 0.539], ["W", "2i", 0.2321, 0.2465, 0.7239], ["W", "2i", 0.2254, 0.7906, 0.046], ["O", "2i", 0.0733, 0.7865, 0.2954], ["O", "2i", 0.1075, 0.1426, 1.0018], ["O", "2i", 0.1654, 0.5052, 0.6983], ["O", "2i", 0.2771, 0.5361, 0.0686], ["O", "2i", 0.2987, 0.9016, 0.8046], ["O", "2i", 0.3424, 0.2271, 0.5051], ["O", "2i", 0.482, 0.816, 0.1536]], "relaxed_in": "r²SCAN", "starting_structure": "a measured one from the Crystallography Open Database"}, "ground_state": {"method": "r²SCAN", "program": "our DFT code", "energy_above_hull_meV_per_atom": 0, "magnetic_order": "none"}, "notes_on_the_results": {"notes": ["Charges from +1 to −1 were calculated, in a supercell of 88 atoms whose images lie 10.1 Å apart. There, at one mean-value k-point, away from Γ, VASP relaxed ten defect structures with PBEsol, and then, with r²SCAN, the best at each charge that the defect held. A relaxation stops, often at its first step in the second functional, once it is predicted to gain under 4 meV more in the first or 8 meV in the second, and that gain is counted. One that runs out of steps may have up to 50 meV left. The size correction (after Kumagai and Oba) uses a static permittivity of 10 to 21 by axis. Of three sites it is on the one that is lowest at a charge of −1, by 0.09 and 0.30 eV in PBEsol. Its other charges were started only there, and on another site its levels may differ. Of the seven sites that O has, only three were calculated.", "VASP then ran HSE06 on three of the defect's structures and on the perfect cell, with the atoms held. Those are the states that were stable in r²SCAN or might become so, and the hybrid hasn't tested any other charge. The valence-band top is the perfect cell's highest level, moved by r²SCAN's step from its k-point to the true top, and the gap of 2.9 eV is HSE06's by our DFT code. These values leave out spin–orbit coupling, which narrows the ground state's gap by 0.03 eV.", "As the Fermi level rises through the gap, the defect's charge goes from 0 to −1. (0/−1) lies 0.74 eV above the valence-band top and 2.12 eV below the conduction-band bottom. No positive state was found to be stable in the gap.", "Counting from the valence-band top, the study from r²SCAN's energies, in the same gap, has (0/−1) at 0.97 eV.", "At a charge of −1, it has 3 W at 1.93 to 2.28 Å and 1 Ag at 2.15 Å, where O had 3 W at 1.98 to 2.35 Å and 1 Ag at 2.25 Å. At a charge of 0, with one unpaired electron and 60% of the atoms' spin on one Ag and one N, it has 3 W at 1.97 to 2.33 Å and 1 Ag at 2.09 Å, where O had 3 W at 1.98 to 2.35 Å and 1 Ag at 2.25 Å.", "The remaining notes are on the crystal's structure and ground state.", "The crystal's relaxation moved far from the starting structure."], "on_the_method": {"known_error": "Only two deep acceptors' levels were checked, which were 0.06 and 0.13 eV deeper than measured."}}, "run_times": {"this_property": ["Our DFT code, r²SCAN single point (22 atoms, 36 k-points): 13 s on 4 vCPUs (Intel Xeon 6975P-C).", "Our DFT code, HSE06 single point with band energies (22 atoms, 36 k-points, bands at 1 k-point): 2.8 min on 16 vCPUs (AMD EPYC).", "Our DFT code, r²SCAN single point with band energies (22 atoms, 72 k-points, bands at 4 k-points): 19 s on 4 vCPUs (AMD EPYC 9R45).", "Our DFT code, r²SCAN DFPT Γ-point phonons, permittivity and Born charges with their ground state (22 atoms, 60 k-points, further k-points of its own for the field's response): 10 s on one H100 GPU.", "pydefect, finite-size charge corrections, 17 runs: 2 to 8 s each on 4 vCPUs, summing to 65 s.", "Its runs, timed or not, include those on the perfect crystal, and the semilocal search for the defect's structures."]}}